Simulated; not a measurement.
{"series": "cyclo[C(CHC)CCHCHCH]*, on the clean faces of conductors", "what_changes": "the face", "about": "These values are gathered from the members' own records, and the series may have further members that aren't given here. A pair of members is compared in the methods that have both. The methods disagree on it if two put it in opposite orders, each by more than any stated margin, and it's otherwise too close to tell if one is within that margin. Signs are counted likewise. A percentage is null where the mean size is within the margin. Agreement between methods doesn't show that they're right.", "quantities": [{"quantity": "the energy of 7 CH4(g) → cyclo[C(CHC)CCHCHCH]* + 12 H2(g), in eV", "methods_and_checks": ["Plane-wave PAW DFT. rev-vdW-DF2 made the structures and vibrations, from starts that learned potentials proposed, and r²SCAN+rVV10, optB88-vdW and RPBE are single points on those structures. optB88-vdW is close kin to rev-vdW-DF2, so their agreement shows little, and RPBE has no dispersion, so it binds large fragments too weakly. A star marks what is adsorbed. Each fragment is alone in its cell on a clean face, where a film that grows is crowded and rough. Energies are electronic, with no zero-point energy unless they say so. Against 9 binding energies of H, O and small molecules on Ru, Rh and Ir, derived from measurements, the mean absolute error was 0.33 eV (29% of the mean size) in rev-vdW-DF2, 0.49 (43%) in r²SCAN+rVV10, 0.33 (29%) in optB88-vdW and 0.29 (25%) in RPBE. In rev-vdW-DF2, all of them were too strong. RPBE's error is mostly that of NH₃ and two alkanes, which it binds too weakly or not at all. In rev-vdW-DF2, 7 differences between them of over 0.2 eV (0.61 on average) were 25% off, and 100% had the right sign. So rev-vdW-DF2 missed our pass mark (0.2 eV and 25%, with differences under 50% off and 85% right in sign). Trends between faces are barely tested. No measured case had a halogen, a precursor or a large ligand, or was on Mo or a compound."], "members": [{"member": "Ir(111)", "rev-vdW-DF2": 7.14, "r²SCAN+rVV10": 7.86, "optB88-vdW": 7.44, "RPBE": 9.74}, {"member": "Ni₂Al₃(10-11)", "rev-vdW-DF2": 7.39, "r²SCAN+rVV10": 8.38, "optB88-vdW": 7.24, "RPBE": 9.26}, {"member": "Rh(211)", "rev-vdW-DF2": 6.56, "r²SCAN+rVV10": 7.21, "optB88-vdW": 6.82, "RPBE": 9.33}, {"member": "Ru(0001)", "rev-vdW-DF2": 6.74, "r²SCAN+rVV10": 7.6, "optB88-vdW": 7.0, "RPBE": 9.33}, {"member": "RuAl(100)", "rev-vdW-DF2": 8.8, "r²SCAN+rVV10": 10.12, "optB88-vdW": 8.68, "RPBE": 10.68}], "agreement": {"margin": 0.05, "all methods but RPBE": {"on_each_member's_sign": {"agree": 5, "disagree": 0}, "on_each_pair's_order": {"agree": 9, "disagree": 1}}, "all methods": {"on_each_member's_sign": {"agree": 5, "disagree": 0}, "on_each_pair's_order": {"agree": 6, "disagree": 3, "too_close_to_tell": 1}}, "r²SCAN+rVV10 against rev-vdW-DF2": {"on_each_member's_sign": {"agree": 5, "disagree": 0}, "on_each_pair's_order": {"agree": 10, "disagree": 0}, "mean_difference": 0.908, "mean_absolute_difference_as_percent_of_the_mean_size": 12.4, "mean_absolute_difference_in_changes_between_members_as_percent_of_their_mean_size": 31.4}, "optB88-vdW against rev-vdW-DF2": {"on_each_member's_sign": {"agree": 5, "disagree": 0}, "on_each_pair's_order": {"agree": 9, "disagree": 1}, "mean_difference": 0.11, "mean_absolute_difference_as_percent_of_the_mean_size": 3.0, "mean_absolute_difference_in_changes_between_members_as_percent_of_their_mean_size": 25.0}, "RPBE against rev-vdW-DF2": {"on_each_member's_sign": {"agree": 5, "disagree": 0}, "on_each_pair's_order": {"agree": 6, "disagree": 3, "too_close_to_tell": 1}, "mean_difference": 2.34, "mean_absolute_difference_as_percent_of_the_mean_size": 32.0, "mean_absolute_difference_in_changes_between_members_as_percent_of_their_mean_size": 49.1}}}]}